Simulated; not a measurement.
{"material": "Ba₀.₅Ca₀.₅HfO₃/BaZr₀.₇₅Ti₀.₂₅O₃ on BaZr₀.₇₅Ti₀.₂₅O₃(001)", "family": "junctions of perovskite oxides", "design": {"substrate": "BaZr0.75Ti0.25O3", "face": "001", "first": "Ba0.5Ca0.5HfO3", "second": "BaZr0.75Ti0.25O3"}, "junction": "Ba₀.₅Ca₀.₅HfO₃/BaZr₀.₇₅Ti₀.₂₅O₃ on BaZr₀.₇₅Ti₀.₂₅O₃(001)", "structure": "perovskite", "substrate": "BaZr₀.₇₅Ti₀.₂₅O₃", "face": "(001)", "method": {"program": "dft", "version": "0.2.0 for most permittivities and relaxations of superlattices", "settings": "PAW at 520 eV. Each layer is relaxed in r²SCAN as a strained bulk crystal. Its band edges are those of a dielectric-dependent hybrid, which is PBE0 with its share of exact exchange set once to the inverse of the layer's electronic permittivity in r²SCAN. r²SCAN adds the shifts from a finer k-mesh and from spin–orbit coupling. The potentials at the atoms of an r²SCAN superlattice line up the two layers, whose middles are held while the interfaces relax, and the barriers are the mean of its two interfaces'."}, "check_against_measurements": {"summary": "The barrier for holes was compared with five measured junctions (Schafranek et al., 2011; Treske et al., 2015; Baniecki et al., 2017; Kim et al., 2019; Hoffmann et al., 2026), which are too few for a verdict. Two of the five are photoemission values that their authors think 0.3 and 0.4 eV too small, and two more junctions were left out since laboratories disagree. Its mean error was 0.58 eV in a value, more than the measured values' mean size of 0.34 eV, and 0.43 eV in a change between two junctions, which beats predicting no change (0.73 eV) only through one of the five. Two barriers calculated as 1.1 eV were measured as 0.16 and 0.30 eV, and one calculated as −0.54 eV as 0.15 eV. HSE06, which hadn't been chosen beforehand, did better on the same five, with 0.37 eV in a value and 0.16 eV in a change. The barrier for electrons did worse than predicting no change, with a mean error of 1.2 eV on six junctions, whose values were derived from valence offsets and gaps, or from tunnelling fits that their authors call underestimates (Kim et al., 2017 and 2019; Cho et al., 2021). Alloys and the gaps are unchecked.", "properties": {"barrier for holes": {"bar": "missed, with too few cases, an error in a change of 0.43 eV, against a bar of 0.35 and 0.73 for predicting no change, and an error in a value of 0.58 eV, against a bar of 0.17", "least_change_taken_as_resolved": "0.75 eV"}}, "failed": {"barrier for electrons": "an error in a change of 0.83 eV, against a bar of 0.13 and 0.27 for predicting no change"}}, "warnings": "An alloy is one small ordered cell, the interfaces are undoped, and the atoms don't vibrate. Whether a layer could be grown, or would relax its strain, separate or take another structure, is untested. Each bulk layer keeps a centre of inversion, so a ferroelectric is calculated unpolarised. The superlattice's free planes can polarise. In five junctions with a titanate, barring their moves in the plane changed the r²SCAN line-up by up to 0.05 eV. Relaxed in the DFT code's r²SCAN, eleven alloys' lattice constants lay from 0.1% below to 0.8% above the interpolated ones, so an alloy's strains can be out by that much. Two B cations in equal amounts are in rock-salt order, whose gap may be far from a random alloy's. The layers share an AO plane at one interface and a BO₂ plane at the other, and the barriers are the mean of the two. Those planes leave no charge even where the cations' valences differ, so any electron gas is left out.", "definitions": "The barrier for electrons is the second layer's conduction edge less the first's, and that for holes is the first's valence edge less the second's. Of the four methods, the last is the result, and the only one that the check against measurements speaks of. The substrate only sets the lattice in the plane. Strain is positive under tension, against a lattice that in an alloy is interpolated linearly between calculated ones.", "barriers_from_the_first_layer_into_the_second_eV": {"r²SCAN": {"electrons": -1.47, "holes": -0.186}, "HSE06": {"electrons": -1.43, "holes": -0.174}, "dielectric-dependent hybrid": {"electrons": -1.531, "holes": -0.339}, "that hybrid with spin–orbit coupling": {"electrons": -1.484, "holes": -0.334}}, "calculated_alignment": "straddling (type I)", "layers": [{"material": "Ba₀.₅Ca₀.₅HfO₃", "is_an_ordered_model_of_an_alloy": true, "strains_along_the_cell_vectors_in_the_plane_percent": [1.7, 1.7], "principal_strains_in_the_plane_percent": [1.7, 1.7], "strain_along_the_growth_percent": -0.3, "mean_bonds_A": {"Hf–O": 2.101}, "mean_B_O_B_angles_degrees": {"in the plane": 160.8, "across the plane": 155.7}, "electronic_permittivity_r2scan": 4.22, "share_of_exact_exchange": 0.237, "orbitals_of_the_edges_r2scan": {"valence": {"O 2p": 0.993}, "conduction": {"O 2p": 0.027, "Hf 5d": 0.972}}, "gap_eV": {"r²SCAN": 4.473, "HSE06": 5.496, "dielectric-dependent hybrid": 6.132, "that hybrid with spin–orbit coupling": 6.073}, "structure_before_relaxing_A": {"symbols": ["O", "O", "O", "O", "O", "O", "O", "O", "O", "O", "O", "O", "Hf", "Hf", "Hf", "Hf", "Ba", "Ca", "Ba", "Ca"], "cell": [[5.872, 0.0, 0.0], [0.0, 5.872, 0.0], [0.0, 0.0, 8.083954]], "positions": [[1.3212, 1.6148, -0.202091], [4.2572, 1.3212, 0.202091], [1.6148, 4.5508, -0.202091], [4.5508, 4.2572, 0.202091], [0.293612, 0.0, 2.020988], [2.642388, 2.936, 2.020988], [1.3212, 1.6148, 4.244067], [4.2572, 1.3212, 3.839886], [1.6148, 4.5508, 4.244067], [4.5508, 4.2572, 3.839886], [-0.293612, 0.0, 6.062965], [3.229612, 2.936, 6.062965], [0.0, 0.0, 0.0], [2.936, 2.936, 0.0], [0.0, 0.0, 4.041977], [2.936, 2.936, 4.041977], [2.936, 0.0, 2.020988], [0.0, 2.936, 2.020988], [2.936, 0.0, 6.062965], [0.0, 2.936, 6.062965]]}, "structure_after_relaxing_A": {"symbols": ["O", "O", "O", "O", "O", "O", "O", "O", "O", "O", "O", "O", "Hf", "Hf", "Hf", "Hf", "Ba", "Ca", "Ba", "Ca"], "cell": [[5.872, 0.0, 0.0], [0.0, 5.872, 0.0], [0.0, 0.0, 8.141274]], "positions": [[1.26014, 1.675826, 7.756818], [4.247992, 1.311969, -0.001365], [1.624008, 4.560031, 8.142639], [4.61186, 4.196174, 0.384455], [0.203513, 0.389051, 2.035318], [2.549066, 2.730629, 2.035318], [1.26014, 1.675826, 4.455092], [4.247992, 1.311969, 4.072002], [1.624008, 4.560031, 4.069272], [4.61186, 4.196174, 3.686182], [5.668487, -0.389051, 6.105955], [3.322934, 3.141371, 6.105955], [0.0, 0.0, -0.0], [2.936, 2.936, -0.0], [0.0, 0.0, 4.070637], [2.936, 2.936, 4.070637], [2.98351, -0.047192, 2.035318], [0.09227, 2.84493, 2.035318], [2.88849, 0.047192, 6.105955], [-0.09227, 3.02707, 6.105955]]}}, {"material": "BaZr₀.₇₅Ti₀.₂₅O₃", "is_an_ordered_model_of_an_alloy": true, "strains_along_the_cell_vectors_in_the_plane_percent": [0.0, 0.0], "principal_strains_in_the_plane_percent": [0.0, 0.0], "strain_along_the_growth_percent": 0.04, "mean_bonds_A": {"Zr–O": 2.1, "Ti–O": 2.008}, "mean_B_O_B_angles_degrees": {"in the plane": 177.9, "across the plane": 180.0}, "electronic_permittivity_r2scan": 4.79, "share_of_exact_exchange": 0.209, "orbitals_of_the_edges_r2scan": {"valence": {"O 2p": 0.998}, "conduction": {"O 2p": 0.011, "Zr 4d": 0.286, "Ti 3d": 0.7}}, "gap_eV": {"r²SCAN": 2.817, "HSE06": 3.893, "dielectric-dependent hybrid": 4.261, "that hybrid with spin–orbit coupling": 4.255}, "structure_before_relaxing_A": {"symbols": ["O", "O", "O", "O", "O", "O", "O", "O", "O", "O", "O", "O", "Zr", "Zr", "Zr", "Ti", "Ba", "Ba", "Ba", "Ba"], "cell": [[5.872, 0.0, 0.0], [0.0, 5.872, 0.0], [0.0, 0.0, 8.305]], "positions": [[1.3212, 1.6148, -0.207607], [4.2572, 1.3212, 0.207607], [1.6148, 4.5508, -0.207607], [4.5508, 4.2572, 0.207607], [0.293626, 0.0, 2.07625], [2.642374, 2.936, 2.07625], [1.3212, 1.6148, 4.360107], [4.2572, 1.3212, 3.944893], [1.6148, 4.5508, 4.360107], [4.5508, 4.2572, 3.944893], [-0.293626, 0.0, 6.22875], [3.229626, 2.936, 6.22875], [0.0, 0.0, 0.0], [2.936, 2.936, 0.0], [0.0, 0.0, 4.1525], [2.936, 2.936, 4.1525], [2.936, 0.0, 2.07625], [0.0, 2.936, 2.07625], [2.936, 0.0, 6.22875], [0.0, 2.936, 6.22875]]}, "structure_after_relaxing_A": {"symbols": ["O", "O", "O", "O", "O", "O", "O", "O", "O", "O", "O", "O", "Zr", "Zr", "Zr", "Ti", "Ba", "Ba", "Ba", "Ba"], "cell": [[5.872, 0.0, 0.0], [0.0, 5.872, 0.0], [-4.1e-05, -5.2e-05, 8.307909]], "positions": [[1.423953, 1.517184, 8.307397], [4.354761, 1.423989, 0.000397], [1.517198, 4.447959, 8.307513], [4.448006, 4.354764, 0.000512], [0.000598, 7.2e-05, 2.091079], [2.935438, 2.935915, 2.16014], [1.517844, 1.503523, 4.154386], [4.368435, 1.517839, 4.15362], [1.503524, 4.35411, 4.154289], [4.354115, 4.368425, 4.153524], [5.871361, -0.000124, 6.21683], [2.936521, 2.936033, 6.147769], [-0.0, -0.0, 0.0], [2.936, 2.936, 0.0], [-2.1e-05, -2.6e-05, 4.153955], [2.935979, 2.935974, 4.153955], [2.935975, -2.7e-05, 2.122803], [-4e-06, 2.935968, 2.122812], [2.935984, -2.5e-05, 6.185106], [-3.7e-05, 2.93598, 6.185097]]}}], "superlattice": {"thicknesses_A": {"Ba₀.₅Ca₀.₅HfO₃": 22.4, "BaZr₀.₇₅Ti₀.₂₅O₃": 27.0}, "atoms_held": [1, 3, 6, 8, 11, 14, 17, 20, 23, 26, 29, 31, 34, 36, 39, 42, 45, 48, 51, 53, 56, 59, 63, 66, 70, 73, 76, 79, 82, 85, 89, 92, 95, 98, 102, 105, 108, 111, 115, 118], "structure_before_relaxing_A": {"symbols": ["O", "O", "O", "O", "O", "O", "O", "O", "O", "O", "O", "O", "O", "O", "O", "O", "O", "O", "O", "O", "O", "O", "O", "O", "O", "O", "O", "O", "O", "O", "O", "O", "O", "Hf", "Hf", "Hf", "Hf", "Hf", "Hf", "Hf", "Hf", "Hf", "Hf", "Hf", "Ba", "Ba", "Ba", "Ca", "Ca", "Ca", "Ba", "Ba", "Ca", "Ca", "Ca", "O", "O", "O", "O", "O", "O", "O", "O", "O", "O", "O", "O", "O", "O", "O", "O", "O", "O", "O", "O", "O", "O", "O", "O", "O", "O", "O", "O", "O", "O", "O", "O", "O", "O", "O", "O", "O", "O", "O", "Zr", "Zr", "Zr", "Zr", "Zr", "Zr", "Zr", "Zr", "Zr", "Zr", "Ti", "Ti", "Ti", "Ba", "Ba", "Ba", "Ba", "Ba", "Ba", "Ba", "Ba", "Ba", "Ba", "Ba", "Ba", "Ba"], "cell": [[5.872, 0.0, 0.0], [0.0, 5.872, 0.0], [-0.000133, -0.000169, 49.389208]], "positions": [[1.260007, 1.675657, 49.004752], [1.26014, 1.675826, 7.756818], [1.26014, 1.675826, 15.898092], [4.247992, 1.311969, 8.139909], [4.247992, 1.311969, 16.281183], [1.624008, 4.560031, 0.001365], [1.624008, 4.560031, 8.142639], [1.624008, 4.560031, 16.283913], [4.61186, 4.196174, 8.525729], [4.61186, 4.196174, 16.667003], [0.203513, 0.389051, 2.035318], [0.203513, 0.389051, 10.176592], [0.203513, 0.389051, 18.317866], [2.549066, 2.730629, 2.035318], [2.549066, 2.730629, 10.176592], [2.549066, 2.730629, 18.317866], [1.26014, 1.675826, 4.455092], [1.26014, 1.675826, 12.596366], [1.26014, 1.675826, 20.73764], [4.247992, 1.311969, 4.072002], [4.247992, 1.311969, 12.213276], [4.247992, 1.311969, 20.35455], [1.624008, 4.560031, 4.069272], [1.624008, 4.560031, 12.210546], [1.624008, 4.560031, 20.35182], [4.61186, 4.196174, 3.686182], [4.61186, 4.196174, 11.827456], [4.61186, 4.196174, 19.96873], [5.668487, 5.482949, 6.105955], [5.668487, 5.482949, 14.247229], [3.322934, 3.141371, 6.105955], [3.322934, 3.141371, 14.247229], [3.322934, 3.141371, 22.388503], [-0.0, -0.0, 0.0], [-0.0, -0.0, 8.141274], [-0.0, -0.0, 16.282548], [2.936, 2.936, 8.141274], [2.936, 2.936, 16.282548], [-0.0, -0.0, 4.070637], [-0.0, -0.0, 12.211911], [-0.0, -0.0, 20.353185], [2.936, 2.936, 4.070637], [2.936, 2.936, 12.211911], [2.936, 2.936, 20.353185], [2.98351, 5.824808, 2.035318], [2.98351, 5.824808, 10.176592], [2.98351, 5.824808, 18.317866], [0.09227, 2.84493, 2.035318], [0.09227, 2.84493, 10.176592], [0.09227, 2.84493, 18.317866], [2.88849, 0.047192, 6.105955], [2.88849, 0.047192, 14.247229], [5.77973, 3.02707, 6.105955], [5.77973, 3.02707, 14.247229], [5.77973, 3.02707, 22.388503], [1.423984, 1.517223, 24.464969], [1.423943, 1.517171, 32.772878], [1.423902, 1.517119, 41.080787], [4.354751, 1.423976, 24.465878], [4.35471, 1.423924, 32.773787], [4.354669, 1.423872, 41.081696], [4.354761, 1.423989, 0.000397], [1.517229, 4.447998, 24.465085], [1.517188, 4.447946, 32.772994], [1.517147, 4.447894, 41.080903], [4.447996, 4.354751, 24.465993], [4.447955, 4.354699, 32.773902], [4.447914, 4.354647, 41.081811], [4.448006, 4.354764, 0.000512], [0.000588, 5.9e-05, 26.55656], [0.000547, 7e-06, 34.864469], [0.000506, -4.5e-05, 43.172378], [2.935428, 2.935902, 26.625621], [2.935387, 2.93585, 34.93353], [2.935346, 2.935798, 43.241439], [1.517834, 1.50351, 28.619867], [1.517793, 1.503458, 36.927776], [1.517752, 1.503406, 45.235685], [4.368425, 1.517826, 28.619101], [4.368384, 1.517774, 36.92701], [4.368343, 1.517722, 45.234919], [1.503514, 4.354097, 28.61977], [1.503473, 4.354045, 36.927679], [1.503432, 4.353993, 45.235588], [4.354105, 4.368412, 28.619005], [4.354064, 4.36836, 36.926914], [4.354023, 4.368308, 45.234823], [5.871392, 5.871915, 22.374402], [5.871351, 5.871863, 30.682311], [5.87131, 5.871811, 38.99022], [5.871269, 5.871759, 47.298129], [2.936511, 2.93602, 30.61325], [2.93647, 2.935968, 38.921159], [2.936429, 2.935916, 47.229068], [-1e-05, -1.3e-05, 24.465481], [-5.1e-05, -6.5e-05, 32.77339], [-9.2e-05, -0.000117, 41.081299], [2.93599, 2.935987, 24.465481], [2.935949, 2.935935, 32.77339], [2.935908, 2.935883, 41.081299], [2.936, 2.936, -0.0], [-3.1e-05, -3.9e-05, 28.619436], [-7.2e-05, -9.1e-05, 36.927345], [-0.000113, -0.000143, 45.235254], [2.935969, 2.935961, 28.619436], [2.935928, 2.935909, 36.927345], [2.935887, 2.935857, 45.235254], [2.935965, -4e-05, 26.588284], [2.935924, -9.2e-05, 34.896193], [2.935883, -0.000144, 43.204102], [-1.4e-05, 2.935955, 26.588293], [-5.5e-05, 2.935903, 34.896202], [-9.6e-05, 2.935851, 43.204111], [2.936015, 1.4e-05, 22.342678], [2.935974, -3.8e-05, 30.650587], [2.935933, -9e-05, 38.958496], [2.935892, -0.000142, 47.266405], [-4.7e-05, 2.935967, 30.650578], [-8.8e-05, 2.935915, 38.958487], [5.871871, 2.935863, 47.266396]]}, "structure_after_relaxing_A": {"symbols": ["O", "O", "O", "O", "O", "O", "O", "O", "O", "O", "O", "O", "O", "O", "O", "O", "O", "O", "O", "O", "O", "O", "O", "O", "O", "O", "O", "O", "O", "O", "O", "O", "O", "Hf", "Hf", "Hf", "Hf", "Hf", "Hf", "Hf", "Hf", "Hf", "Hf", "Hf", "Ba", "Ba", "Ba", "Ca", "Ca", "Ca", "Ba", "Ba", "Ca", "Ca", "Ca", "O", "O", "O", "O", "O", "O", "O", "O", "O", "O", "O", "O", "O", "O", "O", "O", "O", "O", "O", "O", "O", "O", "O", "O", "O", "O", "O", "O", "O", "O", "O", "O", "O", "O", "O", "O", "O", "O", "O", "Zr", "Zr", "Zr", "Zr", "Zr", "Zr", "Zr", "Zr", "Zr", "Zr", "Ti", "Ti", "Ti", "Ba", "Ba", "Ba", "Ba", "Ba", "Ba", "Ba", "Ba", "Ba", "Ba", "Ba", "Ba", "Ba"], "cell": [[5.872, 0.0, 0.0], [0.0, 5.872, 0.0], [-0.000133, -0.000169, 49.389208]], "positions": [[1.611899, 1.314407, 49.16091], [1.26014, 1.675826, 7.756818], [1.260555, 1.675779, 15.90024], [4.247992, 1.311969, 8.139909], [4.247236, 1.313108, 16.281218], [1.269589, 4.24797, 0.076551], [1.624008, 4.560031, 8.142639], [1.622272, 4.560293, 16.286306], [4.61186, 4.196174, 8.525729], [4.610753, 4.197825, 16.671394], [0.176554, 0.338819, 2.048178], [0.203513, 0.389051, 10.176592], [0.197682, 0.391313, 18.318432], [2.601391, 2.759601, 2.038476], [2.549066, 2.730629, 10.176592], [2.550263, 2.734837, 18.322761], [1.245133, 1.690993, 4.409655], [1.26014, 1.675826, 12.596366], [1.235746, 1.697673, 20.735893], [4.230374, 1.279349, 4.073841], [4.247992, 1.311969, 12.213276], [4.227888, 1.297761, 20.368391], [1.655185, 4.576309, 4.06912], [1.624008, 4.560031, 12.210546], [1.6367, 4.578746, 20.361041], [4.65212, 4.156941, 3.681127], [4.61186, 4.196174, 11.827456], [4.626954, 4.179093, 20.00379], [5.672462, 5.476699, 6.108209], [5.668487, 5.482949, 14.247229], [3.32882, 3.13709, 6.106193], [3.322934, 3.141371, 14.247229], [3.28962, 3.106499, 22.401616], [0.007206, 0.008812, 0.008092], [0.0, 0.0, 8.141274], [-0.000404, 0.000951, 16.282508], [2.936, 2.936, 8.141274], [2.935229, 2.936126, 16.285568], [-0.005159, -0.020889, 4.071942], [0.0, 0.0, 12.211911], [-0.001049, 0.014264, 20.3549], [2.958394, 2.940982, 4.064792], [2.936, 2.936, 12.211911], [2.921278, 2.936121, 20.366937], [2.943455, 5.864602, 1.998738], [2.98351, 5.824808, 10.176592], [2.985364, 5.823748, 18.325527], [0.162002, 2.784581, 2.063839], [0.09227, 2.84493, 10.176592], [0.090638, 2.849184, 18.318708], [2.883928, 0.05101, 6.10355], [2.88849, 0.047192, 14.247229], [5.782858, 3.022874, 6.102655], [5.77973, 3.02707, 14.247229], [5.734188, 3.073077, 22.348452], [1.236964, 1.698765, 24.131393], [1.423943, 1.517171, 32.772878], [1.478208, 1.463302, 41.070316], [4.222777, 1.324036, 24.505451], [4.35471, 1.423924, 32.773787], [4.40812, 1.480817, 41.07488], [4.572007, 1.66168, 0.076265], [1.604469, 4.573337, 24.5014], [1.517188, 4.447946, 32.772994], [1.461551, 4.395804, 41.083716], [4.520251, 4.284309, 24.656986], [4.447955, 4.354699, 32.773902], [4.392045, 4.411024, 41.085324], [4.254319, 4.564217, 0.070752], [0.104891, 0.11995, 26.541252], [0.000547, 7e-06, 34.864469], [-0.011385, 0.021044, 43.174285], [2.849257, 2.865007, 26.626457], [2.935387, 2.93585, 34.93353], [2.913522, 2.925715, 43.235174], [1.541822, 1.513727, 28.688225], [1.517793, 1.503458, 36.927776], [1.477413, 1.516992, 45.258876], [4.37572, 1.537172, 28.621637], [4.368384, 1.517774, 36.92701], [4.326552, 1.512326, 45.229975], [1.501902, 4.360645, 28.625147], [1.503473, 4.354045, 36.927679], [1.499909, 4.387273, 45.229306], [4.372374, 4.395925, 28.559378], [4.354064, 4.36836, 36.926914], [4.353597, 4.345695, 45.181752], [5.697492, 5.504317, 22.383073], [5.863757, 5.874121, 30.677549], [5.87131, 5.871811, 38.99022], [5.781272, 5.840503, 47.310349], [2.958895, 2.960734, 30.615755], [2.93647, 2.935968, 38.921159], [2.962937, 2.999072, 47.21531], [-0.026852, 0.016365, 24.436901], [-5.1e-05, -6.5e-05, 32.77339], [-0.000759, 0.002563, 41.082697], [2.919435, 2.95993, 24.478265], [2.935949, 2.935935, 32.77339], [2.935712, 2.93645, 41.074969], [2.929744, 2.926594, -0.033872], [-0.0078, -0.027775, 28.608916], [-7.2e-05, -9.1e-05, 36.927345], [0.030082, 0.001744, 45.240489], [2.900174, 2.875845, 28.626142], [2.935928, 2.935909, 36.927345], [2.98554, 2.944804, 45.21824], [2.946998, -0.037209, 26.618098], [2.935924, -9.2e-05, 34.896193], [2.942313, 0.004036, 43.194402], [-0.018193, 2.93167, 26.582908], [-5.5e-05, 2.935903, 34.896202], [0.016927, 2.938217, 43.202731], [2.884222, 0.048217, 22.439899], [2.93603, -0.023084, 30.654105], [2.935933, -9e-05, 38.958496], [2.949866, -0.004656, 47.22007], [-0.013969, 2.928203, 30.649562], [-8.8e-05, 2.935915, 38.958487], [5.892631, 2.932271, 47.276005]]}}, "run_times": ["r²SCAN relaxation of a strained layer in the DFT code, 4 runs (20 atoms): 45 to 93 s each on 16 vCPUs (AMD EPYC, Intel Xeon).", "r²SCAN bands and permittivity of a strained layer in the DFT code, 2 runs (20 atoms): 88 to 229 s each on 16 vCPUs (AMD EPYC, Intel Xeon).", "r²SCAN, HSE06, dielectric-dependent hybrid and spin–orbit levels of a strained layer in the DFT code, 2 runs (20 atoms): 324 to 454 s each on 16 vCPUs (AMD EPYC, Intel Xeon).", "r²SCAN relaxation of the superlattice (120 atoms): 396 s on 16 vCPUs (AMD EPYC)."]}